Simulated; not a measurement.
{"formula": "Zr2TaIn", "space_group": "P4/mmm", "property": "orbital make-up of the electronic states", "method": {"name": "r²SCAN, with Löwdin's projections of the states", "program": "our DFT code", "known_error": "In our tests on 61 crystals, our DFT code and VASP agreed within 0.05 eV on a centre and 1 point on a share nine times in ten, but another choice of orbitals often changes a share by 10 to 60% of itself, and typically moves a centre by 0.1 eV, or by 0.3 for an early metal's d and 0.7 for a metal's p."}, "notes": ["Our DFT code projects the states on free atoms' orbitals, made orthogonal by Löwdin's method, and our own script averages over energy, so counts and shares are approximate.", "A shell's centre is the mean energy of the middle 80% of its filled states, over all its element's atoms, and its marks are the means around their 10% and 90% points. Its count includes its share of the bonds, so a formally empty shell has one too.", "Energies are from the Fermi level, and states are counted down to −17 eV. A shell may have gaps between its marks, so its centre is a mean and needn't be a level. Weight in a distant band can pull a mark far out, and the centre too.", "Densities of states are of both spins, and are converged to about 5%, except beside narrow peaks and in dips. Those at the Fermi level are averaged over about 0.1 eV, so beside a steep edge they take in its tail.", "The rest of the states lies in shells that aren't named, such as most elements' outer s, or in no orbital, as between the atoms. Most metals' empty p shells aren't projected on, so their neighbours' counts and shares take in part of that weight.", "These states are calculated without spin–orbit coupling, which would split In 5p and Ta 5d."], "values": {"filled_shells": {"Zr 4d": {"electrons_per_atom": 3.1, "centre_eV": -1.45, "lower_mark_eV": -3.8, "upper_mark_eV": -0.3}, "Ta 5d": {"electrons_per_atom": 4.0, "centre_eV": -1.15, "lower_mark_eV": -2.8, "upper_mark_eV": -0.2}, "In 5s": {"electrons_per_atom": 1.1, "centre_eV": -5.94, "lower_mark_eV": -7.5, "upper_mark_eV": -3.2}, "In 5p": {"electrons_per_atom": 2.4, "centre_eV": -2.23, "lower_mark_eV": -5.3, "upper_mark_eV": -0.4}}, "states_at_the_fermi_level_per_eV_per_atom": 0.89, "mean_states_per_eV_per_atom_in_ranges_from_the_fermi_level": {"−1.5 to 0 eV": 1.25, "−0.3 to 0 eV": 1.14, "0 to 0.3 eV": 0.76, "0 to 1.5 eV": 0.59}, "shares_at_the_fermi_level_percent": {"Zr 4d": 42, "Ta 5d": 38, "In 5p": 13, "the rest": 6}, "states_at_the_fermi_level_per_eV_per_atom_of_its_element": {"Zr 4d": 0.75, "Ta 5d": 1.34, "In 5s": 0.017, "In 5p": 0.47}}, "structure": {"cell": {"a": 3.539, "c": 6.809}, "sites": [["Zr", "2g", 0, 0, 0.2345], ["Ta", "1c", 0.5, 0.5, 0], ["In", "1d", 0.5, 0.5, 0.5]], "relaxed_in": "r²SCAN", "starting_structure": "a calculated one from the Alexandria database"}, "ground_state": {"method": "r²SCAN", "program": "our DFT code", "energy_above_hull_meV_per_atom": 94, "magnetic_order": "none"}, "notes_on_the_results": {"notes": ["Within 1.5 eV of the Fermi level the density of states, per eV and atom and averaged over about 0.1 eV, is highest (1.86) at −0.50 eV. It stays above half of that from −0.97 to −0.03 eV. Within 1.5 eV of the Fermi level it is lowest (0.41) at +0.80 eV."]}, "run_times": {"this_property": ["Our DFT code, r²SCAN single point with density of states (4 atoms, 500 k-points, 3,610-point k-mesh for the density of states): 19 s on 4 vCPUs (AMD EPYC)."]}}